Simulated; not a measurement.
{"series": "Permittivity and gap: rutile TiO₂ with n times 1 B for Ti and 1 interstitial H, in the lowest arrangement found, stress-free", "what_changes": "the share", "about": "These values are gathered from the members' own records, and the series may have further members that aren't given here. A pair of members is compared in the methods that have both. The methods disagree on it if two put it in opposite orders, each by more than any stated margin, and it's otherwise too close to tell if one is within that margin. Signs are counted likewise. A percentage is null where the mean size is within the margin. Agreement between methods doesn't show that they're right.", "quantities": [{"quantity": "1000 over the mean static permittivity", "methods_and_checks": [{"for": ["n = 0"], "about": "DFT in VASP at 0 K, in small ordered cells, from structures that the learned potential PET-MAD proposed. Each functional has its own relaxations. A ferroelectric cell's permittivity is that of one frozen domain. So a dopant or strain that makes it more polar can lower it here, and yet raise it at room temperature, by bringing the Curie point nearer. No such permittivity has a check against measurements. Of the checks against measurements that bear on such cells, r²SCAN+rVV10 passed 1 and missed 2, as the members' records say. Undoped rutile TiO₂ is much too soft here. Its permittivity in r²SCAN+rVV10 is about 270 along a and 440 along c, against a measured 90 and 167 at room temperature, and 115 and 251 at 4 K (Samara and Peercy). So it probably turns polar too readily with strain or dopants. In PBEsol even the stress-free crystal distorts, by its vibration at (½, ½, ¼), which the real one doesn't."}, {"for": ["n = 1 in 16 formula units, Ti₁₅BHO₃₂", "n = 1 in 8 formula units, Ti₇BHO₁₆"], "about": "DFT in VASP at 0 K, in small ordered cells, from structures that the learned potential PET-MAD proposed. Each functional has its own relaxations. A ferroelectric cell's permittivity is that of one frozen domain. So a dopant or strain that makes it more polar can lower it here, and yet raise it at room temperature, by bringing the Curie point nearer. No such permittivity has a check against measurements. Of the checks against measurements that bear on such cells, r²SCAN+rVV10 passed 1 and missed 3, as the members' records say. It missed the check of changes with doping and alloying. A doped cell is one arrangement in one shape of cell, either of which can decide the sign of a change. Undoped rutile TiO₂ is much too soft here. Its permittivity in r²SCAN+rVV10 is about 270 along a and 440 along c, against a measured 90 and 167 at room temperature, and 115 and 251 at 4 K (Samara and Peercy). So it probably turns polar too readily with strain or dopants. In PBEsol even the stress-free crystal distorts, by its vibration at (½, ½, ¼), which the real one doesn't."}], "members": [{"member": "n = 0", "note": "Its own record lists a doubt.", "r²SCAN+rVV10": 3.1, "PBEsol": 2.1, "LDA": 4.1}, {"member": "n = 1 in 16 formula units, Ti₁₅BHO₃₂", "note": "By formal charges, its ions' shifts give a polarisation in µC/cm² of 19.8 in r²SCAN+rVV10, 20.4 in PBEsol and 20.2 in the LDA. Its own record lists a doubt.", "r²SCAN+rVV10": 7.2, "PBEsol": 5.4, "LDA": 8.4}, {"member": "n = 1 in 8 formula units, Ti₇BHO₁₆", "note": "By formal charges, its ions' shifts give a polarisation in µC/cm² of 32.5 in r²SCAN+rVV10, 33.2 in PBEsol and 33.6 in the LDA. Its own record lists a doubt.", "r²SCAN+rVV10": 12.9, "PBEsol": 11.8, "LDA": 13.4}], "agreement": {"margin": 0.4, "all methods": {"on_each_member's_sign": {"agree": 3, "disagree": 0}, "on_each_pair's_order": {"agree": 3, "disagree": 0}}, "PBEsol against r²SCAN+rVV10": {"on_each_member's_sign": {"agree": 3, "disagree": 0}, "on_each_pair's_order": {"agree": 3, "disagree": 0}, "mean_difference": -1.3, "mean_absolute_difference_as_percent_of_the_mean_size": 16.8, "mean_absolute_difference_in_changes_between_members_as_percent_of_their_mean_size": 8.2}, "LDA against r²SCAN+rVV10": {"on_each_member's_sign": {"agree": 3, "disagree": 0}, "on_each_pair's_order": {"agree": 3, "disagree": 0}, "mean_difference": 0.9, "mean_absolute_difference_as_percent_of_the_mean_size": 11.6, "mean_absolute_difference_in_changes_between_members_as_percent_of_their_mean_size": 7.1}}}, {"quantity": "the permittivity between fields of ±1 MV/cm along the most polarisable axis", "methods_and_checks": [{"for": ["n = 0"], "about": "DFT in VASP at 0 K, in small ordered cells, from structures that the learned potential PET-MAD proposed. Each functional has its own relaxations. Of the checks against measurements that bear on such cells, r²SCAN+rVV10 passed none and missed 1, as the members' records say."}, {"for": ["n = 1 in 16 formula units, Ti₁₅BHO₃₂", "n = 1 in 8 formula units, Ti₇BHO₁₆"], "about": "DFT in VASP at 0 K, in small ordered cells, from structures that the learned potential PET-MAD proposed. Each functional has its own relaxations. Of the checks against measurements that bear on such cells, r²SCAN+rVV10 passed none and missed 1, as the members' records say. A doped cell is one arrangement in one shape of cell, either of which can decide the sign of a change."}], "members": [{"member": "n = 0", "note": "Its own record lists a doubt.", "r²SCAN+rVV10": 304.0, "PBEsol": 415.0, "LDA": 272.0}, {"member": "n = 1 in 16 formula units, Ti₁₅BHO₃₂", "note": "Its own record lists a doubt.", "r²SCAN+rVV10": 154.0, "PBEsol": 200.0, "LDA": 143.0}, {"member": "n = 1 in 8 formula units, Ti₇BHO₁₆", "note": "Its own record lists a doubt.", "r²SCAN+rVV10": 87.9, "PBEsol": 95.3, "LDA": 81.8}], "agreement": {"margin": 8.2, "all methods": {"on_each_member's_sign": {"agree": 3, "disagree": 0}, "on_each_pair's_order": {"agree": 3, "disagree": 0}}, "PBEsol against r²SCAN+rVV10": {"on_each_member's_sign": {"agree": 3, "disagree": 0}, "on_each_pair's_order": {"agree": 3, "disagree": 0}, "mean_difference": 54.8, "mean_absolute_difference_as_percent_of_the_mean_size": 30.1, "mean_absolute_difference_in_changes_between_members_as_percent_of_their_mean_size": 47.9}, "LDA against r²SCAN+rVV10": {"on_each_member's_sign": {"agree": 3, "disagree": 0}, "on_each_pair's_order": {"agree": 3, "disagree": 0}, "mean_difference": -16.4, "mean_absolute_difference_as_percent_of_the_mean_size": 9.0, "mean_absolute_difference_in_changes_between_members_as_percent_of_their_mean_size": 12.0}}}, {"quantity": "the gap, in eV", "methods_and_checks": [{"for": ["n = 0"], "about": "DFT in VASP at 0 K, in small ordered cells, from structures that the learned potential PET-MAD proposed. Each functional has its own relaxations, but for the hybrids and any G₀W₀, which are on the r²SCAN+rVV10 structures. Of the checks against measurements that bear on such cells, HSE06 passed 1 and missed none, as the members' records say."}, {"for": ["n = 1 in 16 formula units, Ti₁₅BHO₃₂", "n = 1 in 8 formula units, Ti₇BHO₁₆"], "about": "DFT in VASP at 0 K, in small ordered cells, from structures that the learned potential PET-MAD proposed. Each functional has its own relaxations, but for the hybrids and any G₀W₀, which are on the r²SCAN+rVV10 structures. Of the checks against measurements that bear on such cells, HSE06 passed 1 and missed none, as the members' records say. A doped cell is one arrangement in one shape of cell, either of which can decide the sign of a change."}], "members": [{"member": "n = 0", "note": "Its own record lists a doubt.", "r²SCAN+rVV10": 2.21, "PBEsol": 1.87, "LDA": 1.84, "HSE06": 3.4, "dielectric-dependent hybrid": 3.0, "G₀W₀": 3.56}, {"member": "n = 1 in 16 formula units, Ti₁₅BHO₃₂", "note": "Its own record lists a doubt.", "r²SCAN+rVV10": 2.32, "PBEsol": 1.96, "LDA": 1.93, "HSE06": 3.51, "dielectric-dependent hybrid": 3.21}, {"member": "n = 1 in 8 formula units, Ti₇BHO₁₆", "note": "Its own record lists a doubt.", "r²SCAN+rVV10": 2.53, "PBEsol": 2.18, "LDA": 2.13, "HSE06": 3.74, "dielectric-dependent hybrid": 3.54}], "agreement": {"margin": 0.02, "all methods": {"on_each_member's_sign": {"agree": 3, "disagree": 0}, "on_each_pair's_order": {"agree": 3, "disagree": 0}}, "PBEsol against r²SCAN+rVV10": {"on_each_member's_sign": {"agree": 3, "disagree": 0}, "on_each_pair's_order": {"agree": 3, "disagree": 0}, "mean_difference": -0.35, "mean_absolute_difference_as_percent_of_the_mean_size": 14.9, "mean_absolute_difference_in_changes_between_members_as_percent_of_their_mean_size": 6.3}, "LDA against r²SCAN+rVV10": {"on_each_member's_sign": {"agree": 3, "disagree": 0}, "on_each_pair's_order": {"agree": 3, "disagree": 0}, "mean_difference": -0.387, "mean_absolute_difference_as_percent_of_the_mean_size": 16.4, "mean_absolute_difference_in_changes_between_members_as_percent_of_their_mean_size": 9.4}, "HSE06 against r²SCAN+rVV10": {"on_each_member's_sign": {"agree": 3, "disagree": 0}, "on_each_pair's_order": {"agree": 3, "disagree": 0}, "mean_difference": 1.2, "mean_absolute_difference_as_percent_of_the_mean_size": 50.8, "mean_absolute_difference_in_changes_between_members_as_percent_of_their_mean_size": 6.3}, "dielectric-dependent hybrid against r²SCAN+rVV10": {"on_each_member's_sign": {"agree": 3, "disagree": 0}, "on_each_pair's_order": {"agree": 3, "disagree": 0}, "mean_difference": 0.897, "mean_absolute_difference_as_percent_of_the_mean_size": 38.1, "mean_absolute_difference_in_changes_between_members_as_percent_of_their_mean_size": 68.8}}}]}